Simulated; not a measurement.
{"formula": "Ba3(CN2)2", "space_group": "Immm", "property": "plasma frequency and Fermi velocity", "method": {"name": "r²SCAN", "program": "The DFT code and BoltzTraP2 26.3.1", "known_error": "In our tests on 28 metals, its plasma frequencies missed the measured ones by 13% in the median and were mostly too high, most of all in the magnets Fe and FeSn, at 1.7 and 2.6 times the measured."}, "notes": ["BoltzTraP2 interpolated the bands from 11590 irreducible k-points. The sums over the Fermi surface are at 300 K, without spin–orbit coupling. The plasma frequency is Drude's, unscreened. All electrons are taken to have one mean free path λ, which isn't calculated. Correlations that make electrons heavier are left out."], "caution": "Some of these results are doubtful; see the notes after them.", "values": {"plasma_frequency_eV": 1.4, "rms_fermi_velocity_1e5_m_per_s": 3.58, "resistivity_times_mean_free_path_1e-16_ohm_m2": 96.6, "lowest_plasma_frequency_eV": 0.99, "highest_plasma_frequency_eV": 1.57, "resistivity_times_mean_free_path_along_best_axis_1e-16_ohm_m2": 75.4, "resistivity_times_mean_free_path_along_worst_axis_1e-16_ohm_m2": 190}, "structure": {"cell": {"a": 4.163, "b": 7.116, "c": 11.616}, "sites": [["Ba", "2a", 0, 0, 0], ["Ba", "4j", 0.5, 0, 0.3018], ["C", "4h", 0, 0.2282, 0.5], ["N", "8l", 0, 0.2455, 0.3932]], "relaxed_in": "r²SCAN", "starting_structure": "a calculated one from the Alexandria database"}, "ground_state": {"method": "r²SCAN", "program": "dft", "energy_above_hull_meV_per_atom": 37, "magnetic_order": "none"}, "notes_on_the_results": {"notes": ["The plasma frequency is 1.57 eV along b, 1.55 along a and 0.99 along c, with a root mean square of 1.40. On their own k-mesh, these sums have 0.11 states per eV and atom at the Fermi level.", "The resistivity times λ is 75.4 × 10⁻¹⁶ Ω m² along b, 79.8 along a and 190 along c, with a harmonic mean of 96.6.", "In this method it has few carriers, whose number rests on a slight overlap of the bands, so these figures are only rough.", "The remaining notes are on the crystal's structure and ground state.", "The ground state's bands, in r²SCAN, touch or overlap only slightly, and that functional can close a real gap."]}, "run_times": {"this_property": ["r²SCAN single point with band energies, 13 runs (9 atoms, 300 k-points): from 7 s (bands at 320 k-points) to 46 s (bands at 3,863 k-points) on 16 vCPUs (AMD EPYC), summing to 3.9 min.", "BoltzTraP2, band interpolation and Boltzmann transport, 4 runs (9 atoms, 2 bands): from 2 s (93 irreducible k-points) to 10 s (1,513 irreducible k-points) on 4 vCPUs (AMD EPYC), summing to 18 s.", "BoltzTraP2, band interpolation and Boltzmann transport, 2 runs (9 atoms, 2 bands): 47 s (4,163 irreducible k-points) and 7.6 min (11,590 irreducible k-points) on 32 vCPUs (AMD EPYC).", "Together these used 5.5 vCPU-hours."]}}